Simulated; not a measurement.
{"formula": "Mn2O3F", "space_group": "C2", "property": "relaxed structure and formation energy", "method": {"name": "r²SCAN+U (U = 1.7 eV on Mn)", "program": "dft", "known_error": "On oxides and halides with a U in our tests, it missed measured formation enthalpies by 0.03 eV per atom and volumes by 1% on average. Its competing phases and elements may have used any of our builds. Put on one zero, their energies agreed within 0.13 meV per atom in nine of ten, but about one magnetic run in fifty ended in another state."}, "notes": ["A learned potential took the relaxation's first steps, and DFT finished it. No distortion of lower symmetry was looked for, except any that an order of spins or orbitals brings, so the crystal may be unstable against one.", "The hull is built from a list of measured and predicted phases of these elements, in the same method. Most of those were relaxed by a learned potential and then loosely by DFT, which in a few left the potential's cell as it was.", "The energies of the metals with a U, and of O₂, F₂ and Cl₂, each have a shift that is fitted to measured formation enthalpies.", "In our tests on fluorides of Cr and Co, the method favoured the metal's higher valence by about 0.2 eV per metal atom, which bears on the energy above the hull.", "The states at the Fermi level are averaged over about 0.1 eV.", "A label such as Mn1 counts that element's sites, in the structure's order.", "The formation energy is relative to Mn's fitted energy, O₂'s fitted energy and F₂'s fitted energy.", "r²SCAN+U can choose the wrong magnetic order, or give one to a crystal that really has none."], "caution": "Some of these results are doubtful; see the notes after them.", "structure": {"cell": {"a": 8.596, "b": 6.525, "c": 8.621, "beta": 92.65}, "sites": [["Mn", "2a", 0, 0, 0], ["Mn", "2b", 0, 0.4551, 0.5], ["Mn", "4c", 0.1248, 0.4711, 0.1244], ["Mn", "4c", 0.1256, 0.9884, 0.6261], ["Mn", "4c", 0.2496, 0.4519, 0.7491], ["O", "2a", 0, 0.2853, 0], ["O", "2b", 0, 0.1677, 0.5], ["O", "4c", 0.0275, 0.9764, 0.2223], ["O", "4c", 0.0285, 0.4643, 0.7202], ["O", "4c", 0.2221, 0.9786, 0.0304], ["O", "4c", 0.2226, 0.463, 0.526], ["O", "4c", 0.2476, 0.6627, 0.2506], ["F", "2a", 0, 0.6999, 0], ["F", "2b", 0, 0.7764, 0.5], ["F", "4c", 0.2399, 0.7573, 0.7424]], "relaxed_in": "r²SCAN+U (U = 1.7 eV on Mn)", "before_relaxation": {"source": "a calculated one from the Materials Project", "space_group": "C2", "cell": {"a": 8.728, "b": 6.681, "c": 8.746, "beta": 92.8}, "sites": [["Mn", "2a", 0, 0, 0], ["Mn", "2b", 0, 0.4578, 0.5], ["Mn", "4c", 0.1251, 0.4708, 0.1245], ["Mn", "4c", 0.1254, 0.9897, 0.6259], ["Mn", "4c", 0.2496, 0.4531, 0.7493], ["O", "2a", 0, 0.2851, 0], ["O", "2b", 0, 0.1706, 0.5], ["O", "4c", 0.0269, 0.9729, 0.2219], ["O", "4c", 0.0284, 0.4699, 0.7206], ["O", "4c", 0.2222, 0.9764, 0.0297], ["O", "4c", 0.2225, 0.467, 0.5259], ["O", "4c", 0.2485, 0.663, 0.25], ["F", "2a", 0, 0.6922, 0], ["F", "2b", 0, 0.7826, 0.5], ["F", "4c", 0.244, 0.7625, 0.744]]}}, "values": {"formation_energy_eV_per_atom": -2.071, "energy_above_hull_meV_per_atom": 44, "band_gap_eV": 0.0, "states_at_fermi_level_per_eV_per_atom": 0.17, "unenhanced_sommerfeld_coefficient_mJ_per_K2_per_mol_of_atoms": 0.4, "density_g_per_cm3": 4.87, "volume_Å3_per_atom": 10.06, "magnetic_order": "ferromagnetic", "kind_of_order_is_decided_in_this_method": false, "net_moment_μB_per_formula_unit": 7.0, "dimensions_of_bonding": 3, "is_polar": true, "nearest_neighbours_Å": {"Mn–O": 1.86, "Mn–F": 1.96}, "neighbours": {"Mn1, Mn2 and Mn5": "5 O at 1.86 to 1.93 Å and 1 F at 1.96 to 2.10 Å [MnO₅F octahedron, angles 77 to 102°]", "Mn3": "4 O (1 at 1.91, 2 at 1.92 and 1 at 1.94 Å) and 2 F at 2.10 and 2.12 Å [MnO₄F₂ octahedron, angles 81 to 100°]", "Mn4": "4 O (1 at 1.87 and 3 at 1.90 Å) and 2 F at 2.04 Å [MnO₄F₂ octahedron, angles 81 to 105°]", "O1, O2, O4, O6 and O7": "3 Mn at 1.86 to 1.94 Å", "O3 and O5": "3 Mn at 1.90 to 1.93 Å", "F1, F2 and F3": "3 Mn at 1.96 to 2.12 Å"}, "shortest_distances_of_other_pairs_Å": {"Mn–Mn": 2.96}, "lowest_mixture_of_other_formulas": [{"formula": "MnO2", "space_group": "P4_2/mnm", "share_of_atoms": 0.75, "formation_energy_eV_per_atom": -1.836, "structure_is_from": "the Materials Project"}, {"formula": "MnF2", "space_group": "P4_2/mnm", "share_of_atoms": 0.25, "formation_energy_eV_per_atom": -2.953, "structure_is_from": "the Materials Project"}], "energy_above_that_mixture_meV_per_atom": 44}, "notes_on_the_results": {"notes": ["Through their 5 O and 1 F, Mn1, Mn2 and Mn5 each share edges with 2 Mn, and corners with 8 Mn (Mn–O/F–Mn 127 to 141°). Through their 4 O and 2 F, Mn3 and Mn4 each share edges with 2 Mn, and corners with 8 Mn (Mn–O/F–Mn 127 to 141°).", "Another structure of this formula, one from the Materials Project in space group Amm2, lies 10 meV per atom below the crystal. That structure has a formation energy of −2.081 eV per atom and 10.4 Å³ per atom, and is listed with 6 atoms in its primitive cell. On its own mesh of k-points, that structure's gap is 0.7 eV in r²SCAN+U (a full calculation may find another magnetic order, and a gap that differs by about 1 eV).", "Occupations of the d shells' natural orbitals, out of 1 for each spin, with U = 1.7 eV on Mn: Mn1, majority 0.99 × 3, 0.57, 0.54 and minority 0.29, 0.24, 0.12, 0.11, 0.07; Mn2, majority 0.99 × 2, 0.98, 0.64, 0.55 and minority 0.29, 0.21, 0.11 × 2, 0.07; Mn3, majority 0.99 × 2, 0.98, 0.95, 0.52 and minority 0.23, 0.12, 0.09, 0.06, 0.04; Mn4, majority 0.99 × 2, 0.98, 0.75, 0.57 and minority 0.24, 0.18, 0.10, 0.09, 0.06. Other sites are left out.", "The electrons with a U may settle in several states, and this is the lowest that a search found in this cell.", "The crystal comes out as a metal with its U, which suits insulators: a U favours moments, and an order of charges or orbitals that would open a gap can be missed."]}, "run_times": {"relaxation_and_ground_state": ["The learned potential PET-OMat, first guess at the structure, which DFT may not use (24 atoms): 7 s on 4 vCPUs (AMD EPYC).", "r²SCAN+U single point, 48 runs (spin-polarised): from 17 s (24 atoms, 48 k-points) to 3.3 min (48 atoms, 180 k-points) on 16 vCPUs, summing to 39 min.", "r²SCAN+U single point, 6 runs (24 atoms, 24 k-points, spin-polarised, light settings): 23 to 74 s each on 4 vCPUs (Intel Xeon), summing to 4.2 min.", "r²SCAN+U search for the lowest filling of the orbitals, 2 runs (24 atoms, 16 k-points, spin-polarised, light settings): 42 to 85 s each on 4 vCPUs (Intel Xeon).", "r²SCAN+U relaxation, 5 runs (spin-polarised): from 1.7 min (24 atoms, 192 k-points, 7 steps) to 4.7 min (24 atoms, 192 k-points, 13 steps) on 16 vCPUs (Intel Xeon), summing to 18 min.", "r²SCAN+U single point with band energies, 2 runs (24 atoms, 360 k-points, spin-polarised): 76 s (bands at 10 k-points) and 2.9 min (bands at 242 k-points) on 16 vCPUs (Intel Xeon).", "Together these used 17 vCPU-hours."]}}